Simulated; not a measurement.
{"formula": "AgBiCr2O8", "space_group": "I-4", "property": "effective masses", "method": {"name": "r²SCAN without spin–orbit coupling or phonons, as the bare bands' conductivity masses, averaged over each edge's carriers at 300 K", "program": "The DFT code and BoltzTraP2 26.3.1"}, "notes": ["A carrier's mass is the harmonic mean over directions.", "The distance to the next band is the least at one k-point, among the states within 0.1 eV of the edge.", "Spin–orbit coupling on its heavy atoms can change the masses markedly.", "Coordinates of k are in the reciprocal axes of the conventional cell.", "The remaining notes are on the crystal's structure and ground state.", "The gap in r²SCAN is typically 20 to 30% too narrow, by our tests.", "With spin–orbit coupling a gap in r²SCAN is usually too narrow, so it needn't be nearer the real one than the gap without."], "caution": "Some of these results are doubtful; see the notes after them.", "values": {"electron_mass_mₑ": 2.1, "electron_masses_by_direction_mₑ": {"in the ab plane": 1.5, "along c": 13}, "electron_density_of_states_mass_mₑ": 6.1, "effective_density_of_conduction_states_at_300_K_per_cm3": 3.8e+20, "conduction_bottom_at": "near k = (0.06, 0.44, 0.06)", "distance_to_the_next_conduction_band_eV": 0.36, "hole_mass_mₑ": 7.0, "hole_masses_by_direction_mₑ": {"in the ab plane": 5.2, "along c": 26}, "hole_density_of_states_mass_mₑ": 18, "effective_density_of_valence_states_at_300_K_per_cm3": 1.9e+21, "valence_top_at": "near k = (0.06, 0.44, 0.06)", "distance_to_the_next_valence_band_eV": 0.08}, "structure": {"cell": {"a": 5.068, "c": 11.632}, "sites": [["Ag", "2a", 0, 0, 0], ["Bi", "2c", 0, 0.5, 0.25], ["Cr", "2b", 0, 0, 0.5], ["Cr", "2d", 0, 0.5, 0.75], ["O", "8g", 0.1232, 0.2399, 0.4202], ["O", "8g", 0.1296, 0.7436, 0.8258]], "relaxed_in": "r²SCAN", "starting_structure": "a measured one from the Crystallography Open Database"}, "ground_state": {"method": "r²SCAN", "program": "dft", "energy_above_hull_meV_per_atom": 0, "magnetic_order": "none"}, "notes_on_the_results": {"on_the_method": {"known_error": "We have no test on bands as narrow as its holes', whose masses depend strongly on the functional, and whose real carriers often hop as small polarons."}}, "run_times": {"this_property": ["r²SCAN single point with band energies, 2 runs (12 atoms, 75 k-points): 5 s (bands at 2 k-points) and 18 s (bands at 67 k-points) on 4 vCPUs (AMD EPYC).", "r²SCAN single point with band energies, 4 runs (12 atoms, 75 k-points): from 10 s (bands at 282 k-points) to 27 s (bands at 320 k-points) on 16 vCPUs (AMD EPYC), summing to 72 s.", "BoltzTraP2, band interpolation and Boltzmann transport (12 atoms, 6 bands, 574 irreducible k-points): 6 s on 4 vCPUs (Intel Xeon).", "Together these used 21 vCPU-minutes."]}}